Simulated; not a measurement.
{"formula": "CaCrF5", "space_group": "P2_12_12_1", "property": "electric field gradients and quadrupole couplings", "method": {"name": "r²SCAN+U (U = 1 eV on Cr)", "program": "dft", "known_error": "In our tests on 74 crystals, none a known magnet or with a U, 83 quadrupole couplings lay typically 10% from the measured ones, but small ones can be far off, and in four salts with nearly degenerate d orbitals Fe's Mössbauer splittings were mostly 1.6 to 3 times too large."}, "notes": ["The gradients are for atoms at rest. Vzz is the tensor's principal value of largest size. A coupling is the size of eQVzz/h, for the isotope's tabulated quadrupole moment Q (Stone, IAEA, INDC(NDS)-0833, 2021). A site's number counts its element's sites in the structure's order.", "The gradients are those of the magnetic state, whose order, uneven filling of the orbitals or slight distortion can give a site a gradient or an asymmetry that the structure's symmetry forbids. Where it makes a site's atoms differ, the largest is given. An NQR line leaves out the hyperfine field of that order, which would split it.", "The remaining notes are on the crystal's structure and ground state.", "In our tests on five chlorides and bromides, the gap in r²SCAN with a U was up to 1.5 eV too narrow. We have tested no fluoride, whose gap may be several eV too narrow.", "r²SCAN+U can choose the wrong magnetic order, or give one to a crystal that really has none."], "caution": "Some of these results are doubtful; see the notes after them.", "structure": {"cell": {"a": 4.831, "b": 5.404, "c": 13.719}, "sites": [["Ca", "4a", 0.2425, 0.147, 0.3332], ["Cr", "4a", 0.1767, 0.8232, 0.5932], ["F", "4a", 0.0226, 0.6119, 0.9316], ["F", "4a", 0.0369, 0.2477, 0.7934], ["F", "4a", 0.07, 1.0038, 0.1761], ["F", "4a", 0.1064, 0.1245, 0.9749], ["F", "4a", 0.142, 0.4747, 0.1217]], "relaxed_in": "r²SCAN+U (U = 1 eV on Cr)", "starting_structure": "a guess, made by putting other elements into another crystal's structure, and relaxing or resizing it with learned potentials"}, "values": {"sites": {"Ca": {"Vzz_1e21_V_per_m2": -3.51, "asymmetry": 1.0, "isotope": "43Ca", "quadrupole_coupling_size_MHz": 3.46, "highest_NQR_line_MHz": 0.663}, "Cr": {"Vzz_1e21_V_per_m2": -4.92, "asymmetry": 0.14, "isotope": "53Cr", "quadrupole_coupling_size_MHz": 17.8, "highest_NQR_line_MHz": 8.95}, "F1": {"Vzz_1e21_V_per_m2": 8.57, "asymmetry": 0.24}, "F2": {"Vzz_1e21_V_per_m2": 7.07, "asymmetry": 0.62}, "F3": {"Vzz_1e21_V_per_m2": 8.71, "asymmetry": 0.57}, "F4": {"Vzz_1e21_V_per_m2": 9.49, "asymmetry": 0.69}, "F5": {"Vzz_1e21_V_per_m2": 8.56, "asymmetry": 0.21}}}, "ground_state": {"method": "r²SCAN+U", "program": "dft", "energy_above_hull_meV_per_atom": 25, "magnetic_order": "ferromagnetic", "kind_of_order_is_decided_in_this_method": false}, "notes_on_the_results": {"notes": ["Where the asymmetry is near 1, Vzz's sign and axis say little.", "The remaining notes are on the crystal's structure and ground state.", "Another structure of this formula, a measured one (COD 1525475) in space group C2/c, lies 18 meV per atom below the crystal.", "The magnetic order is undecided, since the lowest states are too close to rank with confidence."]}, "run_times": {"this_property": ["r²SCAN+U single point with electric field gradients (28 atoms, 100 k-points, spin-polarised): 75 s on 16 vCPUs (Intel Xeon)."]}}